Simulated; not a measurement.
{"formula": "ScRhO3", "space_group": "Pnma", "property": "relaxed structure and formation energy", "method": {"name": "r²SCAN", "program": "dft", "known_error": "On oxides and halides in our tests, it missed measured formation enthalpies by 0.07 eV per atom and volumes by 1% on average. Its competing phases and elements may have used any of our builds. Put on one zero, their energies agreed within 0.13 meV per atom in nine of ten, but about one magnetic run in fifty ended in another state."}, "notes": ["A learned potential took the relaxation's first steps, and DFT finished it. No distortion of lower symmetry was looked for, except any that an order of spins or orbitals brings, so the crystal may be unstable against one.", "The hull is built from a list of measured and predicted phases of these elements, in the same method. Most of those were relaxed by a learned potential and then loosely by DFT, which in a few left the potential's cell as it was.", "In our tests the cohesive energies of 22 transition metals missed by 0.4 eV per atom on average, and a compound carries its elements' errors in proportion.", "A label such as O1 counts that element's sites, in the structure's order.", "The formation energy is relative to hcp Sc (ferromagnetic in r²SCAN, unlike the real metal; the moments lower that metal by about 40 meV per Sc atom), fcc Rh and O₂ molecules.", "The relaxed crystal is itself among the listed phases, one from the Materials Project.", "In our tests on compounds of Rh, Ir, Pd, Pt or Au with oxygen or a halogen, the gap in r²SCAN was typically 30 to 50% narrower than HSE06's, which may itself be too wide."], "values": {"formation_energy_eV_per_atom": -2.354, "energy_above_hull_meV_per_atom": 22, "cohesive_energy_eV_per_atom": 5.95, "band_gap_eV": 1.43, "gap_is_direct": false, "least_direct_gap_eV": 1.49, "density_g_per_cm3": 6.27, "volume_Å3_per_atom": 10.37, "magnetic_order": "none", "dimensions_of_bonding": 3, "is_polar": false, "nearest_neighbours_Å": {"Rh–O": 2.02, "Sc–O": 2.08}, "neighbours": {"Sc": "8 O (6 at 2.08 to 2.34 and 2 at 2.72 Å) [1 more O at 3.24 Å]", "Rh": "6 O (4 at 2.02 and 2 at 2.06 Å) [RhO₆ octahedron, angles 86 to 94°]", "O1": "2 Rh at 2.06 Å and 2 Sc at 2.10 and 2.13 Å", "O2": "2 Rh at 2.02 Å and 3 Sc (1 at 2.08, 1 at 2.34 and 1 at 2.72 Å)"}, "shortest_distances_of_other_pairs_Å": {"Sc–Rh": 2.96, "Sc–Sc": 3.5, "Rh–Rh": 3.73}, "lowest_mixture_of_other_formulas": [{"formula": "Rh2O3", "space_group": "Pbcn", "share_of_atoms": 0.5, "formation_energy_eV_per_atom": -0.894, "structure_is_from": "the Materials Project"}, {"formula": "Sc2O3", "space_group": "Ia-3", "share_of_atoms": 0.5, "formation_energy_eV_per_atom": -3.857, "structure_is_from": "the Materials Project"}], "energy_above_that_mixture_meV_per_atom": 22}, "structure": {"cell": {"a": 5.48, "b": 7.48, "c": 5.061}, "sites": [["Sc", "4c", 0.082, 0.25, 0.4653], ["Rh", "4a", 0, 0, 0], ["O", "4c", 0.4304, 0.25, 0.6536], ["O", "8d", 0.1857, 0.5768, 0.6751]], "relaxed_in": "r²SCAN", "before_relaxation": {"source": "a calculated one from the Materials Project", "space_group": "Pnma", "cell": {"a": 5.542, "b": 7.574, "c": 5.123}, "sites": [["Sc", "4c", 0.0807, 0.25, 0.466], ["Rh", "4a", 0, 0, 0], ["O", "4c", 0.4279, 0.25, 0.6541], ["O", "8d", 0.1839, 0.5769, 0.6719]]}}, "notes_on_the_results": {"notes": ["Through its 8 O, Sc shares faces with 2 Rh, edges with 4 Sc and 4 Rh, and corners with 6 Sc and 2 Rh. Through its 6 O, Rh shares faces with 2 Sc, edges with 4 Sc, and corners with 2 Sc and 6 Rh (Rh–O–Rh 130 to 135°).", "Another structure of this formula, one from the Materials Project in space group P2_1/c, lies 20 meV per atom below the crystal. That structure has a formation energy of −2.373 eV per atom and 10.4 Å³ per atom, and is listed with 40 atoms in its primitive cell. On its own mesh of k-points, that structure's gap is 1.5 eV in r²SCAN. The Materials Project or the COD lists a sample in that space group.", "No moments survive from a start with parallel spins.", "The band gap is indirect, from Γ to a point near k = (0.27, 0, 0.43). The least direct gap lies at the zone-boundary point k = (0.5, 0, 0.5). Here k is in the reciprocal axes of the conventional cell."]}, "run_times": {"relaxation_and_ground_state": ["The learned potential PET-MAD, first guess at the structure, which DFT may not use (20 atoms): 17 s on 4 vCPUs (AMD EPYC).", "r²SCAN single point, 2 runs (20 atoms): 18 s (200 k-points) and 26 s (54 k-points, spin-polarised) on 4 vCPUs (Intel Xeon).", "r²SCAN relaxation (20 atoms, 54 k-points, 6 steps): 6 s on 16 vCPUs (AMD EPYC).", "r²SCAN single point with band energies (20 atoms, 54 k-points, bands at 73 k-points): 5 s on 16 vCPUs (AMD EPYC).", "r²SCAN single point with band energies, 3 runs (20 atoms, 54 k-points): from 5 s (bands at 10 k-points) to 15 s (bands at 20 k-points) on 4 vCPUs, summing to 30 s.", "Together these used 9.0 vCPU-minutes."]}}